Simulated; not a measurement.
{"formula": "BaGa2Ge2O8", "space_group": "P2_1/c", "property": "band gap", "method": {"name": "HSE06, without phonons or spin–orbit coupling, but for the values that name the coupling", "program": "dft"}, "values": {"band_gap_eV": 5.32, "gap_type": "direct", "valence_top_at": "Γ", "conduction_bottom_at": "Γ", "least_direct_gap_eV": 5.32, "band_gap_with_spin_orbit_eV": 5.32}, "structure": {"cell": {"a": 8.794, "b": 9.954, "c": 9.372, "beta": 90.32}, "sites": [["Ba", "4e", 0.2499, 0.0879, 0.1087], ["Ga", "4e", 0.0712, 0.6919, 0.0615], ["Ga", "4e", 0.4328, 0.0798, 0.7288], ["Ge", "4e", 0.0628, 0.0835, 0.7355], ["Ge", "4e", 0.4386, 0.6961, 0.065], ["O", "4e", 0.006, 0.0771, 0.3027], ["O", "4e", 0.0587, 0.6336, 0.6257], ["O", "4e", 0.0629, 0.1916, 0.5898], ["O", "4e", 0.2447, 0.0879, 0.8137], ["O", "4e", 0.2609, 0.6433, 0.0065], ["O", "4e", 0.4297, 0.1906, 0.5746], ["O", "4e", 0.4411, 0.6363, 0.624], ["O", "4e", 0.4928, 0.0896, 0.2992]], "relaxed_in": "r²SCAN", "starting_structure": "a measured one from the Crystallography Open Database"}, "ground_state": {"method": "r²SCAN", "program": "dft", "energy_above_hull_meV_per_atom": 0, "band_gap_eV": 4.12, "magnetic_order": "none"}, "notes_on_the_results": {"notes": ["Spin–orbit coupling doesn't change the gap in r²SCAN on this structure, and so is taken not to change HSE06's.", "The remaining notes are on the crystal's structure and ground state.", "An estimate puts this formula's other structure higher. It rests on a stored DFT result in the DFT code's r²SCAN+rVV10, shifted by a fit to the scale of the DFT code's r²SCAN. Only the shift depends on a structure that a learned potential relaxed."], "on_the_method": {"known_error": "In our tests on crystals other than halides to which it gave 4 to 6 eV, HSE06 missed 14 measured band gaps by 0.4 eV on average, nearly always too narrow, and 28 edges of absorption by as much, either way."}}, "run_times": {"this_property": ["HSE06 single point with band energies (52 atoms, 8 k-points, bands at 5 k-points): 62 s on 32 vCPUs (AMD EPYC).", "r²SCAN+SOC single point with band energies (52 atoms, 16 k-points, with a search for the band edges over many further k-points): 88 s on 16 vCPUs (AMD EPYC).", "Together these used 57 vCPU-minutes.", "Of these, the runs added for a study of the band edges with spin–orbit coupling (methods run: r²SCAN+SOC) used 23 vCPU-minutes.", "A calculation may also rest on runs that weren't added for it."]}}